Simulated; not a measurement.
{"formula": "Hg6Si2O7", "space_group": "C2/m", "property": "point defect", "of": {"defect": "interstitial H"}, "method": {"name": "HSE06 supercell at one k-point, with the atoms held where r²SCAN left them after a search in PBEsol, and corrected for its size", "program": "VASP 6.6.1, with our DFT code for the band gap and the permittivities, and pydefect 0.10.1 for the correction", "known_error": "Hydrogen's levels were 0.09 eV from measured ones on average in eight semiconductors."}, "notes": ["Charges from +1 to −1 were calculated, in a supercell of 60 atoms whose images lie 9.8 Å apart. There, at one mean-value k-point, away from Γ, VASP relaxed 14 defect structures with PBEsol, and then, with r²SCAN, the best at each charge that the defect held. A relaxation stops, often at its first step in the second functional, once it is predicted to gain under 4 meV more in the first or 8 meV in the second, and that gain is counted. One that runs out of steps may have up to 50 meV left. The size correction (after Kumagai and Oba) uses a static permittivity of 10.2 to 12.5 by axis.", "Only its likeliest places were calculated, so a lower one may have been missed. Only the nearest neighbours are listed, so longer bonds may be left out.", "The remaining notes are on the crystal's structure and ground state.", "The gap in r²SCAN is typically 20 to 30% too narrow, by our tests."], "caution": "Some of these results are doubtful; see the notes after them.", "structure": {"cell": {"a": 11.818, "b": 7.634, "c": 6.1, "beta": 111.57}, "sites": [["Hg", "4i", 0.3853, 0, 0.9528], ["Hg", "8j", 0.116, 0.26, 0.5831], ["Si", "4i", 0.1474, 0, 0.1031], ["O", "2a", 0, 0, 0], ["O", "4i", 0.1944, 0, 0.8805], ["O", "8j", 0.1937, 0.1766, 0.262]], "relaxed_in": "r²SCAN", "starting_structure": "a measured one from the Crystallography Open Database"}, "values": {"host_band_gap_eV": 2.36, "stable_charges": [1, -1], "further_charges_may_be_stable": true, "transition_levels": [{"charges": "+1/-1", "above_valence_band_eV": 2.18, "below_conduction_band_eV": 0.18}]}, "ground_state": {"method": "r²SCAN", "program": "our DFT code", "energy_above_hull_meV_per_atom": 0, "magnetic_order": "none"}, "notes_on_the_results": {"notes": ["VASP then ran HSE06 on five of the defect's structures and on the perfect cell, with the atoms held. Those are the states that were stable in r²SCAN or might become so, and the hybrid hasn't tested any other charge. The valence-band top is the perfect cell's highest level, moved by r²SCAN's step from its k-point to the true top, and the gap of 2.4 eV is HSE06's by our DFT code. These values leave out spin–orbit coupling, which hardly changes the ground state's gap.", "As the Fermi level rises through the gap, the defect's charge goes from +1 to −1. (+1/−1) lies 2.18 eV above the valence-band top and 0.18 eV below the conduction-band bottom. It takes more than one electron at once (negative U), and there the charge 0 lies 0.12 eV higher by a hydrogen-like estimate.", "Counting from the valence-band top, the study from r²SCAN's energies, in the same gap, has (+1/0) shallow, about 0.058 eV from the conduction-band bottom by a hydrogen-like model.", "At a charge of +1, it has 1 O at 1.01 Å, and one Hg atom has moved 0.9 Å away from it. At a charge of −1, it has 1 O at 1.00 Å, and one Hg atom has moved 1.0 Å away from it.", "In r²SCAN the lowest state at a charge of −1 came from the proton's own structure, and lies 0.30 eV below the best from the other starting structures. From +1 to that state the H stays bonded to O, and one Hg–O bond lengthens from 2.24 to 2.72 Å.", "A charge of 0 came out stable in r²SCAN, and here its energy is only an estimate, so the level that skips it may be false."]}, "run_times": {"this_property": ["Our DFT code, r²SCAN single point, 2 runs (15 atoms): 9 s (36 k-points) and 12 s (150 k-points) on 4 vCPUs.", "Our DFT code, HSE06 single point with band energies (15 atoms, 36 k-points, bands at 4 k-points): 2.0 min on 16 vCPUs (Intel Xeon).", "Our DFT code, r²SCAN single point with band energies (15 atoms, 75 k-points, bands at 4 k-points): 19 s on 4 vCPUs (Intel Xeon).", "Our DFT code, r²SCAN DFPT Γ-point phonons, permittivity and Born charges with their ground state (15 atoms, 60 k-points, further k-points of its own for the field's response): 45 s on 16 vCPUs (AMD EPYC).", "pydefect, finite-size charge corrections, 18 runs: 2 to 3 s each on 4 vCPUs, summing to 41 s.", "Its runs, timed or not, include those on the perfect crystal, and the semilocal search for the defect's structures."]}}